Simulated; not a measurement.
{"formula": "TlMnMoF6", "space_group": "P-31c", "property": "effective masses", "method": {"name": "r²SCAN+U without spin–orbit coupling or phonons, as the bare bands' conductivity masses, averaged over each edge's carriers at 300 K", "program": "The DFT code and BoltzTraP2 26.3.1"}, "notes": ["A carrier's mass is the harmonic mean over directions.", "The distance to the next band is the least at one k-point, among the states within 0.1 eV of the edge.", "A density-of-states mass is that of one band with both spins which would hold as many carriers.", "Spin–orbit coupling on its heavy atoms can change the masses markedly.", "The moments are held in their order, which a real crystal may have lost at 300 K. Another order, even of nearly the same energy, can halve or double a heavy mass.", "These masses can depend strongly on the U, and with the same U two codes differed by a quarter in one of our tests. Real carriers in such a crystal may hop as small polarons, which are left out.", "Coordinates of k are in the reciprocal axes of the conventional cell.", "The remaining notes are on the crystal's structure and ground state.", "The gap in r²SCAN+U may be too narrow, but a U on Mo or W can also open a gap in a crystal that is really a metal.", "r²SCAN+U can choose the wrong magnetic order, or give one to a crystal that really has none."], "caution": "Some of these results are doubtful; see the notes after them.", "structure": {"cell": {"a": 5.669, "c": 11.716}, "sites": [["Tl", "2b", 0, 0, 0], ["Mn", "2c", "1/3", "2/3", 0.25], ["Mo", "2d", "2/3", "1/3", 0.25], ["F", "12i", 0.0078, 0.3735, 0.6566]], "relaxed_in": "r²SCAN+U (U = 1.7 eV on Mn and 2.7 eV on Mo)", "starting_structure": "a calculated one from the Alexandria database"}, "values": {"electron_mass_mₑ": 0.99, "electron_masses_by_direction_mₑ": {"in the ab plane": 0.99, "along c": 1.0}, "electron_density_of_states_mass_mₑ": 1.4, "effective_density_of_conduction_states_at_300_K_per_cm3": 4.2e+19, "conduction_bottom_at": "M", "distance_to_the_next_conduction_band_of_its_spin_eV": 0.27, "distance_to_the_conduction_bottom_of_the_other_spin_eV": 0.31, "hole_mass_mₑ": 4.2, "hole_masses_by_direction_mₑ": {"in the ab plane": 4.2, "along c": 4.2}, "hole_density_of_states_mass_mₑ": 3.6, "effective_density_of_valence_states_at_300_K_per_cm3": 1.7e+20, "valence_top_at": "near k = (0.33, 0.33, 0.36)", "distance_to_the_next_valence_band_of_its_spin_eV": 0.0, "distance_to_the_valence_top_of_the_other_spin_eV": 1.63}, "ground_state": {"method": "r²SCAN+U", "program": "dft", "energy_above_hull_meV_per_atom": 30, "magnetic_order": "ferromagnetic", "kind_of_order_is_decided_in_this_method": false}, "notes_on_the_results": {"notes": ["The remaining notes are on the crystal's structure and ground state.", "The magnetic order is undecided, since the lowest states are too close to rank with confidence.", "The gap depends on the order: in r²SCAN+U and on the same k-points, another state, with opposed spins and no net moment, has a gap that is 0.22 eV wider."], "on_the_method": {"known_error": "We have no test on magnets or on bands as narrow as its holes', whose masses depend strongly on the functional and the U, and whose real carriers often hop as small polarons."}}, "run_times": {"this_property": ["r²SCAN+U single point with band energies, 6 runs (18 atoms, 150 k-points, spin-polarised): from 14 s (bands at 1 k-point) to 2.1 min (bands at 320 k-points) on 16 vCPUs, summing to 7.2 min.", "BoltzTraP2, band interpolation and Boltzmann transport (18 atoms, 9 bands, 463 irreducible k-points): 5 s on 4 vCPUs (AMD EPYC).", "Together these used 1.9 vCPU-hours."]}}